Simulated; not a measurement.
{"material": "ZnO with Na on 25% of the cation sites and In on 25% of the cation sites, stress-free", "series": ["ZnO with 12 Na on cation sites and 12 X on cation sites, in a cell of 48 formula units, stress-free: the element X changes", "ZnO with n Na on cation sites and n In on cation sites, in a cell of 48 formula units, stress-free: the number n changes"], "method": "Plane-wave PAW DFT in our DFT code, with static nuclei, in a neutral periodic cell of 48 formula units, Zn24Na12In12O48. Structures were searched with the learned potential PET-MAD, which also proposed the steps, and relaxed on r²SCAN+rVV10's forces at the k-point (¼, ¼, ¼). Values in r²SCAN, PBEsol and LDA are each relaxed again in that functional, on its own lattice, and HSE06's are single points on the r²SCAN+rVV10 structures. Energies, gaps and charges are taken on four k-points that include Γ, after a search for lower electronic states, which also tries spin in the main method, and in the others if the gap is narrow. A gap is between the last filled and the first empty level there, a defect's included. The smooth cutoff is centred at 570 eV, or 510 eV in HSE06. The cell's size and c/a are free, and it keeps its hexagonal or cubic shape. The cations are in one fixed quasi-random arrangement. Coordinations are Hoppe's effective ones, with their weighted bond lengths. The layered structure is the wurtzite's own cell, relaxed with each column's mean buckling held at zero, so it needn't be a minimum. Rock salt and zinc blende have a quasi-random arrangement of their own. Two cells' levels are lined up by the mean electrostatic potential at their O atoms. There is no vibrational, surface or interface energy.", "known_errors": ["The checks against measurements give mean differences, for r²SCAN+rVV10 unless another method is named. Our marks were set beforehand. A value's is in brackets, and changes between compositions or stresses have to be within 50% of their size, with 80% going the right way.", "The lattice constant a, against AlScN and GaScN films: 0.8% off on 13 values (mark 1%); the changes are 31% off; 9 of 9 go the right way. This met our marks.", "The ratio c/a, against AlScN, AlBN, GaScN and ZnMgO films: 0.9% off on 20 values (mark 1.5%); the changes are 33% off; 12 of 12 go the right way. This met our marks.", "The HSE06 gap, against AlScN, AlBN, AlYN and ZnMgO films: 12% off on 13 values (mark 10%); the changes are 39% off; 7 of 8 go the right way. This missed our marks.", "The dopant's share past which rock salt is lower than wurtzite, against where it first appears in films: 33% off on 4 values (mark 25%). This missed our marks. It's 49% against 35 to 40% in AlScN, 37% against 58% in ZnMgO, and 19% against 30% in AlCrN.", "Other dopants weren't checked, nor the effects of vacancies or strain.", "VASP's r²SCAN+rVV10 differs by 1% on 7 energies (of 339 meV per formula unit on average).", "In undoped crystals, on 33 energies (of 350 meV per formula unit on average), the differences from the RPA are 3% for r²SCAN+rVV10, 5% for r²SCAN, 9% for PBEsol, 6% for LDA and 4% for HSE06.", "A doped cell's stress-free phases are searched twice, the second time harder. So a lower form may remain.", "Another quasi-random arrangement of the dopants changed 36 energies between phases by 5% on average, and 27 meV per formula unit at most."], "doubts": ["Some of these results are doubtful; see the notes after them."], "energy_over_the_wurtzite_phase_meV_per_formula_unit": {"rock salt": {"r²SCAN+rVV10": -148.8, "r²SCAN": -102.8, "PBEsol": -76.6, "LDA": -106.1, "HSE06": -48.3, "methods_agree_on_the_sign": "yes"}, "zinc blende": {"r²SCAN+rVV10": 55.3, "r²SCAN": 49.3, "PBEsol": 42.9, "LDA": 47.4, "HSE06": 40.3, "methods_agree_on_the_sign": "yes"}}, "lowest_of_these": {"r²SCAN+rVV10": "rock salt", "r²SCAN": "rock salt", "PBEsol": "rock salt", "LDA": "rock salt", "HSE06": "rock salt"}, "changes": {"from": "ZnO, stress-free", "the rock salt phase's energy over the wurtzite phase's, in meV per formula unit": {"r²SCAN+rVV10": -300.5, "r²SCAN": -308.7, "PBEsol": -300.8, "LDA": -322.8, "HSE06": -311.7, "methods_agree_on_the_sign": "yes"}, "the zinc blende phase's energy over the wurtzite phase's, in meV per formula unit": {"r²SCAN+rVV10": 37.9, "r²SCAN": 31.3, "PBEsol": 28.9, "LDA": 34.2, "HSE06": 17.4, "methods_agree_on_the_sign": "yes"}, "the wurtzite phase's gap, in eV": {"r²SCAN+rVV10": -0.56, "r²SCAN": -0.6, "PBEsol": -0.47, "LDA": -0.53, "HSE06": -0.85, "methods_agree_on_the_sign": "yes"}, "the wurtzite phase's last filled and first empty levels, in eV": {"HSE06": [0.13, -0.72]}}, "phases": {"wurtzite": {"search": "PET-MAD relaxed 51 starts, of which 51 kept this phase, and r²SCAN+rVV10 refined 2.", "r²SCAN+rVV10": {"a_A": 3.46, "c_A": 5.024, "c_over_a": 1.452, "mean_u": 0.4151, "least_and_most_buckling_of_a_column_A": [0.21, 0.63], "volume_per_cation_site_A3": 26.05, "by_element": {"Zn": {"coordination": 3.9, "bond_A": 1.976, "bader_charge_e": 1.27}, "Na": {"coordination": 4.1, "bond_A": 2.239, "bader_charge_e": 0.86}, "In": {"coordination": 4.3, "bond_A": 2.104, "bader_charge_e": 1.85}, "O": {"coordination": 3.8, "bond_A": 2.047, "bader_charge_e": -1.31}}}, "r²SCAN": {"a_A": 3.44, "c_A": 5.185}, "PBEsol": {"a_A": 3.421, "c_A": 5.279}, "LDA": {"a_A": 3.391, "c_A": 5.116}, "gap_eV": {"r²SCAN+rVV10": 0.65, "r²SCAN": 0.66, "PBEsol": 0.25, "LDA": 0.28, "HSE06": 1.72}}, "layered hexagonal (held flat)": {"not_found": "In r²SCAN+rVV10 it distorted past our own limit of 0.40 Å rms. It ended 0.47 Å rms from that lattice's sites. That end lies at +5.4 meV per formula unit from the wurtzite phase."}, "rock salt": {"search": "PET-MAD relaxed 67 starts, of which 67 kept this phase, and r²SCAN+rVV10 refined 4.", "r²SCAN+rVV10": {"a_A": 4.428, "volume_per_cation_site_A3": 21.71, "by_element": {"Zn": {"coordination": 5.2, "bond_A": 2.123, "bader_charge_e": 1.3}, "In": {"coordination": 5.9, "bond_A": 2.177, "bader_charge_e": 1.9}, "Na": {"coordination": 5.8, "bond_A": 2.326, "bader_charge_e": 0.86}, "O": {"coordination": 5.4, "bond_A": 2.176, "bader_charge_e": -1.34}}}, "r²SCAN": {"a_A": 4.449}, "PBEsol": {"a_A": 4.456}, "LDA": {"a_A": 4.393}, "gap_eV": {"r²SCAN+rVV10": 1.67, "r²SCAN": 1.68, "PBEsol": 1.06, "LDA": 1.21, "HSE06": 2.78}, "last_filled_and_first_empty_levels'_shifts_from_the_wurtzite_phase_eV": {"HSE06": [-0.52, 0.55]}}, "zinc blende": {"search": "PET-MAD relaxed 51 starts, of which 51 kept this phase, and r²SCAN+rVV10 refined 2.", "r²SCAN+rVV10": {"a_A": 4.752, "volume_per_cation_site_A3": 26.83, "by_element": {"Zn": {"coordination": 3.8, "bond_A": 1.967, "bader_charge_e": 1.26}, "In": {"coordination": 3.9, "bond_A": 2.065, "bader_charge_e": 1.8}, "Na": {"coordination": 3.9, "bond_A": 2.219, "bader_charge_e": 0.85}, "O": {"coordination": 3.6, "bond_A": 2.03, "bader_charge_e": -1.29}}}, "r²SCAN": {"a_A": 4.77}, "PBEsol": {"a_A": 4.769}, "LDA": {"a_A": 4.703}, "gap_eV": {"r²SCAN+rVV10": 0.14, "r²SCAN": 0.16, "PBEsol": 0.0, "LDA": 0.01, "HSE06": 1.06}, "last_filled_and_first_empty_levels'_shifts_from_the_wurtzite_phase_eV": {"HSE06": [0.47, -0.18]}}}, "r²SCAN+rVV10_structure_of_the_wurtzite_phase": {"cell_A": [[10.381, 0.0, 0.0], [0.0, 11.986, 0.0], [0.0, 0.0, 10.048]], "fractional_positions": {"Zn": "0.9892 0.0013 0.0034; 0.1685 0.2370 0.0025; 0.0065 0.0175 0.4909; 0.1510 0.2547 0.4916; 0.9981 0.1714 0.7563; 0.1640 0.4081 0.7510; 0.0013 0.6640 0.2761; 0.0001 0.4962 0.5267; 0.9822 0.6588 0.7455; 0.3350 0.1715 0.2689; 0.5041 0.4050 0.2565; 0.5070 0.2499 0.5238; 0.5096 0.9227 0.2530; 0.5000 0.9179 0.7514; 0.8368 0.2432 0.9945; 0.6704 0.0073 0.5001; 0.8359 0.2408 0.5109; 0.6742 0.1592 0.7587; 0.8283 0.4017 0.7493; 0.6654 0.4889 0.0001; 0.8352 0.9204 0.2825; 0.6677 0.4981 0.5204; 0.8301 0.7454 0.4866; 0.6988 0.6529 0.7763", "Na": "0.0040 0.1614 0.2299; 0.1601 0.4109 0.2284; 0.1642 0.9290 0.2285; 0.1825 0.9415 0.7555; 0.3369 0.0146 0.0223; 0.3421 0.9979 0.4672; 0.3196 0.1818 0.7071; 0.4997 0.4279 0.7394; 0.3272 0.4863 0.0141; 0.3260 0.6560 0.7628; 0.6788 0.9909 0.9896; 0.8453 0.7682 0.0388", "In": "0.9926 0.4948 0.9824; 0.1490 0.7616 0.9738; 0.1701 0.7706 0.5381; 0.4914 0.2519 0.9597; 0.5052 0.7485 0.9698; 0.3253 0.6729 0.2295; 0.3236 0.4871 0.4770; 0.4958 0.7595 0.5428; 0.6596 0.1587 0.2341; 0.8354 0.4129 0.2648; 0.6615 0.6636 0.2464; 0.8443 0.9173 0.7211", "O": "0.9678 0.9873 0.1928; 0.1895 0.2375 0.1917; 0.9910 0.1742 0.4477; 0.1415 0.4181 0.4469; 0.9992 0.0209 0.6881; 0.1318 0.2621 0.6863; 0.9964 0.1673 0.9557; 0.1520 0.4015 0.9520; 0.9770 0.5147 0.1937; 0.1461 0.7350 0.1937; 0.0072 0.6605 0.4746; 0.1428 0.9175 0.4497; 0.9893 0.4943 0.7260; 0.1381 0.7461 0.7402; 0.9894 0.6610 0.9462; 0.1575 0.9279 0.9761; 0.3646 0.0141 0.2405; 0.4982 0.2534 0.1900; 0.3347 0.1987 0.4677; 0.5142 0.4120 0.4610; 0.3589 0.8712 0.6400; 0.5223 0.2423 0.7184; 0.3221 0.1762 0.9244; 0.5089 0.4209 0.9623; 0.3522 0.5030 0.2550; 0.5007 0.7574 0.1945; 0.3298 0.6752 0.4530; 0.5504 0.8979 0.4397; 0.3075 0.4902 0.6805; 0.5344 0.7255 0.7496; 0.3256 0.6724 0.9977; 0.4942 0.9140 0.9399; 0.6761 0.9904 0.2130; 0.8199 0.2559 0.1939; 0.6669 0.1688 0.4486; 0.8327 0.4156 0.4703; 0.6592 0.0007 0.7003; 0.8281 0.2445 0.7068; 0.6707 0.1727 0.9635; 0.8234 0.4070 0.9555; 0.6631 0.4923 0.2105; 0.8331 0.7480 0.2692; 0.6512 0.6568 0.4590; 0.8364 0.9182 0.4863; 0.6926 0.5043 0.7104; 0.8301 0.7417 0.6863; 0.6741 0.6543 0.9936; 0.8545 0.9153 0.9210"}}, "notes_on_the_results": {"doubts": ["In r²SCAN+rVV10 the zinc blende phase has almost no gap, for which these k-points are few."]}, "run_times": ["one phase's search with PET-MAD, and its r²SCAN+rVV10 relaxations in our DFT code, 6 runs (96 atoms): 102 to 268 s each on 8 vCPUs (AMD EPYC 9755, Intel Xeon).", "one route's r²SCAN+rVV10 relaxations and elastic bands in our DFT code, with starts and steps from PET-MAD (96 atoms): 1,061 s on 8 vCPUs (AMD EPYC 9755).", "r²SCAN+rVV10 single points in our DFT code, with a search for lower electronic states and Bader charges (96 atoms): 1,071 s on 8 vCPUs (AMD EPYC 9755).", "the phases, bands and saddle relaxed again in r²SCAN, in our DFT code, with steps from PET-MAD (96 atoms): 681 s on 8 vCPUs (AMD EPYC 9755).", "r²SCAN single points in our DFT code, with a search for lower electronic states (96 atoms): 836 s on 8 vCPUs (AMD EPYC 9755).", "the phases, bands and saddle relaxed again in PBEsol, in our DFT code, with steps from PET-MAD (96 atoms): 859 s on 8 vCPUs (AMD EPYC 9755).", "PBEsol single points in our DFT code, with a search for lower electronic states (96 atoms): 929 s on 8 vCPUs (AMD EPYC 9755).", "the phases, bands and saddle relaxed again in LDA, in our DFT code, with steps from PET-MAD (96 atoms): 909 s on 8 vCPUs (AMD EPYC 9755).", "LDA single points in our DFT code, with a search for lower electronic states (96 atoms): 823 s on 8 vCPUs (AMD EPYC 9755).", "HSE06 single points in our DFT code, with a search for lower electronic states (96 atoms): 108 s on one H100."]}